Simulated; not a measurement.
{"formula": "Sr4O(SeO3)Se2", "space_group": "Pm", "property": "point defect", "of": {"defect": "interstitial H"}, "method": {"name": "r²SCAN supercell at one k-point, searched from several starting structures in PBEsol, corrected for its size, and set against HSE06's band edges", "program": "VASP 6.6.1, with our DFT code for the band edges and the permittivity, and pydefect 0.10.1 for the correction"}, "notes": ["Charges from +1 to −1 were calculated, in a supercell of 55 atoms whose images lie 11.3 Å apart. There, at one mean-value k-point, away from Γ, VASP relaxed eleven defect structures with PBEsol, and then, with r²SCAN, the best at each charge that the defect held. A relaxation stops, often at its first step in the second functional, once it is predicted to gain under 4 meV more in the first or 8 meV in the second, and that gain is counted. One that runs out of steps may have up to 50 meV left. The size correction (after Kumagai and Oba) uses a static permittivity of 11.5 to 14.8 by axis.", "The remaining notes are on the crystal's structure and ground state.", "The gap in r²SCAN is typically 20 to 30% too narrow, by our tests."], "caution": "Some of these results are doubtful; see the notes after them.", "values": {"host_band_gap_eV": 3.35, "stable_charges": [1, 0, -1], "transition_levels": [{"charges": "+1/0", "above_valence_band_eV": 2.18, "below_conduction_band_eV": 1.17, "kind": "electron localised at the defect"}, {"charges": "0/-1", "above_valence_band_eV": 2.18, "below_conduction_band_eV": 1.17}], "formation_energy_with_fermi_level_at_valence_band_top_eV": {"+1": -1.25, "0": 0.93, "-1": 3.11}, "formation_energy_with_fermi_level_in_mid_gap_eV": 0.43, "growth_for_these_energies": {"favours_the_defect": "most", "chemical_potentials_from_elements_at_0_K_eV": {"H": -1.04}, "in_equilibrium_with": ["the phases into which the crystal would decompose, in its place", "solid SrO from the Materials Project", "solid SrSe from the Materials Project", "solid SrSeO₃ from the Materials Project", "solid Sr(OH)₂ from the Materials Project"]}, "unpaired_electrons": {"+1": 0, "0": 1, "-1": 0}, "capture_of_a_carrier": {"charge_before": 0, "captures": "hole", "zero_phonon_line_eV": 2.18, "relaxation_energy_eV": 2.07, "mean_phonon_energy_meV": 20, "huang_rhys_factor": 101.4, "classical_barrier_to_nonradiative_capture_eV": 0.0, "emission_peak_if_radiative_eV": null, "emission_width_at_300_K_eV": null}}, "structure": {"cell": {"a": 4.202, "b": 9.215, "c": 6.625, "beta": 108.35}, "sites": [["Sr", "1a", 0, 0, 0], ["Sr", "1b", 0.0506, 0.5, 0.0975], ["Sr", "2c", 0.7482, 0.2758, 0.4988], ["O", "1a", 0.8819, 0, 0.5886], ["O", "1b", 0.6701, 0.5, 0.332], ["O", "2c", 0.1809, 0.1422, 0.3557], ["Se", "1a", 0.2561, 0, 0.5379], ["Se", "2c", 0.4516, 0.2586, 0.8931]], "relaxed_in": "r²SCAN", "starting_structure": "a calculated one from the Alexandria database"}, "ground_state": {"method": "r²SCAN", "program": "our DFT code", "energy_above_hull_meV_per_atom": 116, "magnetic_order": "none"}, "notes_on_the_results": {"notes": ["Aligned by the mean electrostatic potential, HSE06's valence-band top lies 0.34 eV below r²SCAN's, and its conduction-band bottom 0.14 eV above r²SCAN's, whose gap is 2.87 eV with the supercell's settings. Unless it is said below, a deep level stays put while those edges move, so its depth changes by that edge's shift.", "At the level (+1/0) the electron is localised in an antibonding orbital around one Se (one with 3 O neighbours). Its energy is taken from the orbital that it fills, in the distorted cell with that orbital empty, since r²SCAN would spread it out, and moves with the conduction-band bottom from r²SCAN to HSE06.", "At a charge of +1, it has 1 O at 0.98 Å, and one O atom has moved 1.3 Å towards it. At a charge of −1, it has 3 Sr at 2.41 to 2.86 Å, and 2 O atoms have moved 1.1 to 1.2 Å away from it. At a charge of 0 the defect has the localised electron. 39% of its orbital is on one Se, with 39% in all on three O and 10% on another Se nearby. The first Se's 3 bonds to O, of 1.72 to 1.75 Å, lengthen by between 0.01 and 0.74 Å. The Se moves 0.32 Å relative to those neighbours.", "These energies put the crystal 116 meV per atom above its competing phases of other formulas, so it is taken as level with them, which narrows the chemical potentials' range or fixes them. From H₂ gas at 1000 K and 1 bar, whatever else that would form, H⁺ costs −1.58 eV with the Fermi level at the valence-band top.", "At a charge of 0 the defect can capture a hole from the valence-band top, which frees 2.18 eV. The atoms then move, by 7.5 amu^½ Å in mass-weighted distance, and give 2.07 eV to phonons, so the emission peaks at 0.11 eV. Of that relaxation, 0.27 eV is the correction for the cell's size, mostly for the ions' polarisation beyond it. The motion and its forces are only those within the cell. By the forces that set off that motion, the phonons' mean energy is 20 meV, and so the Huang–Rhys factor is 101. That makes the band 0.48 eV wide at half its height in the cold, and 0.79 eV at 300 K. The two states' parabolas cross 0.00 eV up, which is the classical barrier to capture without light. Any error in HSE06's gap passes into these energies. Stiff modes rule the phonons' mean energy, so the Huang–Rhys factor is a lower bound. By these energies so much of what the capture frees goes to phonons that it would hardly give light, so its peak and width are only for information. The hole is taken from its band's edge, though by this method it first traps itself in this crystal, by 0.35 eV, which would lower the zero-phonon line by as much. In our tests in GaN, this method's emission peaks were 0.15 to 0.9 eV too low.", "By this method an electron also traps itself in the perfect crystal, by 0.39 eV, so no more than the rest of its depth binds it to the defect.", "H₂ and O₂ are taken as no richer than at 1000 K and 1 bar, and all else is at 0 K. Steam and hydrogen's other gaseous compounds are counted only as solids at 0 K, so in a crystal that hydrogen reduces easily the true formation energy is higher. With the Fermi level less than 1.25 eV above the valence-band top, or less than 0.24 eV below the conduction-band bottom, its energy is below zero, so it would form until it had pushed the Fermi level back. No growth is in equilibrium with so unstable a crystal. Its own atoms' chemical potentials are on average 0.12 eV higher than those that are used, and one element's may be many times that, which would shift the formation energies, but not the levels.", "The charge 0 is stable by only 0.01 eV, which is within this method's error, so it may not be stable at all. Only its likeliest places were calculated, so a lower one may have been missed. Only the nearest neighbours are listed, so longer bonds may be left out. HSE06 often makes so wide a gap too narrow, by a few tenths of an eV or, in the widest, by over 2 eV, so levels may lie further from one edge or both than is given, and one just inside the true gap may be missed. The edges' error also passes into the formation energies of charged states, and of those with a shallow or localised carrier."], "on_the_method": {"known_error": "This sort of defect wasn't checked systematically, but donors' levels deeper than 0.1 eV were 0.4 eV from measured ones on average, and anion vacancies' 0.6 eV; formation energies were 0.5 eV off for Schottky and Frenkel pairs, nearly all in halides, and a like calculation of neutral oxygen vacancies was 0.8 eV off."}}, "run_times": {"this_property": ["Our DFT code, r²SCAN single point (11 atoms, 40 k-points): 14 s on 4 vCPUs (AMD EPYC).", "Our DFT code, HSE06 single point with band energies (11 atoms, 40 k-points, bands at 4 k-points): 97 s on 16 vCPUs (AMD EPYC).", "Our DFT code, r²SCAN single point with band energies (11 atoms, 90 k-points, bands at 4 k-points): 19 s on 4 vCPUs (AMD EPYC).", "Our DFT code, r²SCAN DFPT Γ-point phonons, permittivity and Born charges with their ground state (11 atoms, 60 k-points, further k-points of its own for the field's response): 40 s on 16 vCPUs (AMD EPYC).", "pydefect, finite-size charge corrections, 18 runs: 1 to 3 s each on 4 vCPUs (AMD EPYC), summing to 36 s.", "Its runs, timed or not, include those on the perfect crystal, and any on an element, but not those behind its hull of competing phases."]}}